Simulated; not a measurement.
{"formula": "Mg7Pd2In2", "space_group": "Immm", "property": "Bader charges", "method": {"name": "r²SCAN, with Bader's analysis of the density", "program": "our DFT code", "known_error": "In our tests on over 100 crystals, our DFT code's and VASP's mean charges of an element differed by 0.01 e in the median, and by about 0.3 e at most, in perchlorates, where our DFT code's match a calculation with all the electrons."}, "notes": ["Sites are numbered by element in the order of the structure's list, and are given only where an element's atoms differ by 0.05 e or more.", "A Bader charge is not an oxidation state: in a salt it's usually smaller, and in an alloy it also counts how the atoms share the space.", "Our own script averages the atoms' charges, and gives any maximum of the density on a bond between two like atoms of a non-metal or metalloid to those atoms.", "Electrons between the atoms, as in an electride, count as an atom's unless the density has a maximum there."], "structure": {"cell": {"a": 4.572, "b": 9.047, "c": 10.68}, "sites": [["Mg", "2a", 0, 0, 0], ["Mg", "4j", 0.5, 0, 0.1566], ["Mg", "8l", 0, 0.2702, 0.1455], ["Pd", "4h", 0, 0.2643, 0.5], ["In", "4i", 0, 0, 0.3514]], "relaxed_in": "r²SCAN", "starting_structure": "a calculated one from the Alexandria database"}, "values": {"mean_charges_e": {"Mg": 1.4, "Pd": -3.34, "In": -1.57}, "charges_of_unlike_sites_e": {"Mg1": 1.34, "Mg2": 1.36, "Mg3": 1.44}, "mean_basin_volumes_Å3": {"Mg": 7.9, "Pd": 43.1, "In": 39.8}}, "ground_state": {"method": "r²SCAN", "program": "our DFT code", "energy_above_hull_meV_per_atom": 36, "magnetic_order": "none"}, "run_times": {"this_property": ["Our DFT code, r²SCAN single point with Bader charges (11 atoms, 432 k-points): 41 s on 4 vCPUs (AMD EPYC)."]}}